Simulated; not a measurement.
{"formula": "Cu3VS4", "space_group": "P-43m", "property": "a U for most anions' p and metals' d shells, and the gap", "method": {"name": "ACBN0, starting from the crystal as relaxed in r²SCAN", "program": "Octopus 16.4; Quantum ESPRESSO 7.5", "run_in": "PBEsol+U by ACBN0", "as_run": ["Octopus calculated a U, less its J, for each shell below, from its own orbitals and occupations by ACBN0, self-consistently in PBEsol, without spin or spin–orbit coupling and with no atom moved."], "by_quantity": ["band gap: PBEsol with ACBN0's U's"], "in_general": "ACBN0 gives most anions' p shells and most metals' filled or filling d shells a U, from their Hartree–Fock energy, self-consistently in PBEsol without spin–orbit coupling. Its orbitals aren't orthogonalised, which can change gaps by 1 eV. A magnet starts from its ground state's order, and its orbitals' states aren't searched. On 67 crystals, four magnetic, our tests missed measured gaps by 0.5 eV on average, and by up to 2.4. Octopus calculates the U's and the bands, and Quantum ESPRESSO checks the gap with the same U's. Our own scripts read the gaps from them."}, "notes": ["Octopus calculated a U, less its J, for each shell below, from its own orbitals and occupations by ACBN0, self-consistently in PBEsol, without spin or spin–orbit coupling and with no atom moved.", "Hubbard U: Cu 3d 8.42, V 3d 0.56 and S 3p 1.55 eV. No other shell gets one. A state counts towards a U by its share on that shell, so the U is smaller, often by half, where the shell's band mixes with another.", "The band edges were sought on the k-mesh, and at the ground state's own edges and nearest valleys."], "structure": {"cell": {"a": 5.377}, "sites": [["Cu", "3c", 0, 0.5, 0.5], ["V", "1b", 0.5, 0.5, 0.5], ["S", "4e", 0.2634, 0.2634, 0.2634]], "relaxed_in": "r²SCAN", "starting_structure": "a measured one from the Crystallography Open Database"}, "values": {"band_gap_by_ACBN0_in_eV": 1.25, "mean_U_of_the_most_electronegative_anion's_p_shell_by_ACBN0_in_eV": 1.6}, "notes_on_the_results": {"notes": ["Band gap: those U's give 1.25 eV (Quantum ESPRESSO, which checks it, gives 1.27 eV). It is indirect, and the least direct one is 1.60 eV. In plain PBEsol, on the same structure, the gap is 1.01 eV."]}, "run_times": {"this_calculation": ["Octopus, PBEsol ACBN0 self-consistent DFT+U ground state with a second run without U (8 atoms, 4×4×4 k-mesh, 32×32×32 real-space grid): 14 min on 16 vCPUs (AMD EPYC)."]}}